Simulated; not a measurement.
{"material": "Fd-3m Ti₂C(111) on Pm-3m LaZn(111)", "family": "joints between two conductors", "design": {"substrate": "LaZn", "film": "Ti2C", "fit": 1}, "method": "One abrupt interface between two stoichiometric slabs in vacuum, at 0 K, with the film strained to the substrate. Indices are on the axes of each space group's standard setting. Each crystal was relaxed beforehand in r²SCAN+rVV10 in VASP. The learned potential PET-MAD ranked its faces and endings, and with D3 chose the arrangement, and but for magnetic metals and some other magnets set the film's thinning and inner displacements and each slab's far face, which DFT holds as they are. r²SCAN+rVV10 in our DFT code (PAW, 480 eV, dipole correction) relaxed up to 6 Å on each side of the interface, and the same atoms of each slab alone, for up to three pairs of endings. The values are those of the pair with the highest work of separation less the cost of its two cuts, which is the potential's less what the bare slabs gain in DFT.", "check_against_measurements": {"summary": "The works were compared with published values for 30 pairs. The 6 pairs of solid elements, whose values rest on estimated surface energies, were 0.27 J/m² off (root mean square), but the 24 of a metal on a carbide, nitride or boride, mostly measured as liquid drops and then raised by 28% (the median by which the solid metals' calculated surface energies exceed their liquids' measured surface tensions), were 1.3 J/m² too high on average, and their differences hardly beat predicting none (1.15 against 1.26 J/m²). The work functions of 41 faces, nearly all of elements, were 0.31 eV off, and 0.11 eV too low on average. Works between other compounds, and the distance, are unchecked. About a fifth of the library was added after this comparison: most of its magnets, ordered alloys and semimetals, every crystal of over 24 atoms, and those with Pr, Nd or a noble gas.", "properties": {"work of separation": {"bar": "missed, with an error in a change of 1.18 J/m², against a bar of 0.45 and 1.44 for predicting no change", "least_change_taken_as_resolved": "1.45 J/m²"}, "contact potential": {"bar": "missed, with an error in a change of 0.41 eV, against a bar of 0.30 and 0.82 for predicting no change", "least_change_taken_as_resolved": "0.45 eV"}}}, "warnings": ["Nothing tests how far the two crystals would react in time, or whether this interface could be grown. Other faces, endings or oxygen contents can give very different values."], "caution": "Some of these results are doubtful; see the notes after them.", "substrate": {"formula": "LaZn", "space_group": "Pm-3m", "lattice_lengths_A": [3.736, 3.736, 3.736], "face": "(111)", "cells_in_the_ending": 1, "outer_planes_before_relaxing": "Zn, La at 1.1 Å, Zn at 2.2 Å", "on_the_relaxed_bare_face": "each element's outermost atom lies at a depth of 0.0 Å for Zn and 0.6 Å for La", "bare_work_function_eV": 3.44}, "film": {"formula": "Ti2C", "space_group": "Fd-3m", "lattice_lengths_A": [8.612, 8.612, 8.612], "face": "(111)", "cells_in_the_ending": 1, "outer_planes_before_relaxing": "C, Ti₄ at 1.3 Å, C₃ at 2.5 Å", "on_the_relaxed_bare_face": "each element's outermost atom lies at a depth of 0.0 Å for C and 1.1 Å for Ti", "note": "The lattice lengths are the unstrained crystal's, and the bare levels the strained film's.", "bare_work_function_eV": 5.09}, "fit": "3 cells of Ti₂C(111) on 4 of LaZn(111), with [11-2] along [10-1], in 96.7 Å² and 156 atoms; the film is strained by +0.2% and +0.2% in the plane and +0.0% along its normal", "values": {"work_of_separation_J_per_m2": 3.15, "shortest_distance_across_A": 2.09, "contact_potential_eV": 1.65}, "standard_errors": {"work_of_separation_J_per_m2": 0.15, "contact_potential_eV": 0.46, "shortest_distance_across_A": 0.24}, "definitions": {"work_of_separation_J_per_m2": "The energy to part the interface into two relaxed slabs, with the film still strained.", "shortest_distance_across_A": "The shortest distance between an atom of the substrate and one of the film.", "contact_potential_eV": "The film's work function less the substrate's, on the bare faces that join.", "standard_errors": "Rough allowances for tied endings, a field in a slab, charge in r²SCAN's bands or a semimetal's gap on the k-mesh. They aren't statistical, and leave out the method's own error."}, "search": ["the learned potential PET-MAD, with D3's dispersion, relaxed 32 placings of 4 pairs of endings, and has a work of separation of 2.99 J/m² for this one", "LaZn ends, before relaxing and in one cell of its face, in Zn, La at 1.1 Å, Zn at 2.2 Å", "Ti₂C ends, before relaxing and in one cell of its face, in C, Ti₄ at 1.3 Å, C₃ at 2.5 Å"], "other_endings": ["in the same DFT with Ti₂C ending in Ti₄, C₃ at 1.2 Å, Ti₄ at 2.4 Å, which ranks 0.13 J/m² behind: contact potential +1.33 eV and work of separation 3.02 J/m², with a bare work function of 4.77 eV for Ti₂C and Ti–Zn nearest across (its joined cell's furthest atom, of Zn, moved 1.79 Å; less sure, for a rearranged joined cell)", "in the same DFT with LaZn ending in La, Zn at 1.1 Å, La at 2.2 Å, which ranks 0.30 J/m² behind: contact potential +2.58 eV and work of separation 2.85 J/m², with a bare work function of 2.51 eV for LaZn and C–Zn nearest across (its joined cell's furthest atom, of Zn, moved 0.87 Å; less sure, for a slab that may have changed form)", "another pair of endings ties with the first, in this ranking or in the potential's alone, so its values could have come first"], "bonding": "shortest distance across 2.09 Å (C–Zn, the film's atom first); contacts within 1.17 times their covalent radii and 0.7 Å of both atoms' shortest: C–Zn 5.2 per nm² at 2.09–2.12 Å, C–La 3.1 per nm² at 2.52–2.56 Å, Ti–Zn 11.4 per nm² at 2.70–2.83 Å, Ti–La 1.0 per nm² at 3.11 Å", "structure": {"cell_A": [[10.568, 0.0, 0.0], [-5.284, 9.152, 0.0], [0.0, 0.0, 40.32]], "symbols": "La Zn La Zn La Zn La Zn La Zn La Zn La Zn La Zn La Zn La Zn La Zn La Zn La Zn La Zn La Zn La Zn La Zn La Zn La Zn La Zn La Zn La Zn La Zn La Zn Ti Ti Ti Ti C C C Ti Ti Ti Ti C Ti Ti Ti Ti C C C Ti Ti Ti Ti C Ti Ti Ti Ti C C C Ti Ti Ti Ti C Ti Ti Ti Ti C C C Ti Ti Ti Ti C Ti Ti Ti Ti C C C Ti Ti Ti Ti C Ti Ti Ti Ti C C C Ti Ti Ti Ti C Ti Ti Ti Ti C C C Ti Ti Ti Ti C Ti Ti Ti Ti C C C Ti Ti Ti Ti C Ti Ti Ti Ti C C C Ti Ti Ti Ti C", "substrate_atoms": 48, "positions_from_the_learned_potential_A": [[5.28, 9.14, 7.29], [-0.01, 3.04, 8.18], [2.64, 1.52, 9.3], [5.28, 9.15, 10.32], [-0.01, 3.05, 11.43], [2.64, 1.53, 12.48], [0.0, 0.0, 13.56], [0.13, 2.91, 14.66], [3.06, 1.37, 15.59], [-0.17, 0.47, 16.55], [0.64, 3.26, 17.77], [3.39, 1.96, 18.71], [7.92, 4.56, 7.29], [-2.65, 7.62, 8.18], [-0.0, 6.1, 9.3], [7.92, 4.58, 10.32], [-2.65, 7.62, 11.43], [-0.0, 6.1, 12.48], [-2.64, 4.58, 13.56], [-2.64, 7.68, 14.58], [-0.43, 5.98, 15.66], [-2.07, 4.72, 18.37], [-3.07, 8.38, 18.05], [0.01, 6.34, 18.65], [-0.01, 9.14, 7.29], [5.28, 3.04, 8.18], [7.92, 1.52, 9.3], [-0.0, 9.15, 10.32], [5.28, 3.05, 11.43], [7.93, 1.53, 12.48], [5.28, 0.0, 13.56], [5.29, 3.2, 14.52], [7.86, 1.8, 15.63], [5.49, 0.16, 18.4], [5.88, 3.18, 17.7], [8.52, 1.55, 18.73], [2.64, 4.56, 7.29], [2.64, 7.62, 8.18], [5.28, 6.1, 9.3], [2.64, 4.58, 10.32], [2.64, 7.62, 11.43], [5.28, 6.1, 12.48], [2.64, 4.58, 13.56], [2.58, 7.63, 14.52], [5.42, 6.23, 15.53], [3.27, 4.64, 18.75], [2.86, 7.58, 17.59], [5.42, 6.18, 18.66], [5.85, 0.1, 33.02], [3.1, 7.79, 33.02], [0.56, 6.33, 33.03], [3.17, 4.74, 32.99], [2.29, 6.26, 31.87], [4.93, 4.74, 31.87], [7.57, 0.16, 31.87], [1.4, 7.79, 30.69], [4.01, 3.29, 30.66], [1.49, 4.74, 30.66], [4.01, 6.2, 30.66], [3.17, 4.74, 29.4], [2.33, 6.2, 28.15], [4.85, 4.75, 28.15], [2.33, 3.29, 28.15], [4.93, 7.79, 28.09], [4.05, 3.22, 26.94], [1.41, 4.74, 26.94], [4.05, 6.27, 26.94], [3.17, 4.74, 25.79], [5.78, 0.24, 25.73], [3.25, 7.79, 25.72], [0.49, 6.2, 25.72], [4.92, 7.79, 24.46], [4.12, 3.17, 23.25], [1.32, 4.74, 23.2], [4.07, 6.34, 23.18], [1.42, 7.78, 23.15], [5.82, 0.16, 22.04], [3.15, 7.78, 21.93], [0.51, 6.27, 22.01], [4.95, 7.81, 20.85], [2.16, 6.35, 20.72], [-0.35, 7.82, 20.88], [7.46, 0.07, 20.73], [1.24, 7.81, 19.52], [0.56, 3.15, 33.02], [3.1, 1.69, 33.02], [0.56, 0.22, 33.03], [-2.12, 7.79, 32.99], [2.29, 0.16, 31.87], [-0.36, 7.79, 31.87], [2.29, 3.21, 31.87], [1.4, 1.69, 30.69], [-1.28, 6.34, 30.66], [-3.8, 7.79, 30.66], [4.01, 0.09, 30.66], [-2.11, 7.79, 29.4], [2.33, 0.1, 28.15], [-0.43, 7.8, 28.15], [-2.95, 6.34, 28.15], [4.93, 1.69, 28.09], [-1.23, 6.27, 26.94], [-3.88, 7.79, 26.94], [4.05, 0.17, 26.94], [-2.11, 7.79, 25.79], [0.49, 3.29, 25.73], [3.25, 1.69, 25.72], [0.49, 0.1, 25.72], [4.95, 1.7, 24.48], [-1.21, 6.19, 23.22], [-3.97, 7.79, 23.21], [4.1, 0.24, 23.26], [1.39, 1.7, 23.2], [0.52, 3.2, 21.99], [3.18, 1.71, 22.08], [0.53, 0.17, 22.01], [4.94, 1.69, 20.94], [2.3, 0.25, 20.92], [-0.17, 1.66, 20.73], [2.26, 3.14, 20.86], [1.53, 1.6, 19.54], [5.85, 6.2, 33.02], [-2.19, 4.74, 33.02], [5.85, 3.28, 33.03], [8.45, 1.69, 32.99], [7.57, 3.21, 31.87], [-0.36, 1.69, 31.87], [-2.99, 6.26, 31.87], [6.69, 4.74, 30.69], [9.29, 0.23, 30.66], [6.77, 1.69, 30.66], [-1.27, 3.15, 30.66], [8.45, 1.69, 29.4], [7.61, 3.15, 28.15], [-0.43, 1.7, 28.15], [7.62, 0.23, 28.15], [-0.35, 4.74, 28.09], [9.34, 0.17, 26.94], [6.69, 1.69, 26.94], [-1.23, 3.22, 26.94], [8.45, 1.69, 25.79], [5.78, 6.34, 25.73], [-2.04, 4.74, 25.72], [5.77, 3.15, 25.72], [-0.35, 4.74, 24.47], [9.35, 0.09, 23.18], [6.63, 1.69, 23.22], [-1.19, 3.28, 23.2], [6.7, 4.74, 23.17], [5.81, 6.26, 22.0], [-2.12, 4.74, 22.0], [5.85, 3.21, 22.02], [-0.37, 4.74, 20.89], [7.55, 3.3, 20.77], [5.05, 4.7, 20.84], [-3.06, 6.19, 20.78], [6.7, 4.74, 19.53]], "relaxed_positions_A": [[5.28, 9.14, 7.29], [-0.01, 3.04, 8.18], [2.64, 1.52, 9.3], [5.28, 9.15, 10.32], [-0.01, 3.05, 11.43], [2.64, 1.53, 12.48], [0.0, 0.0, 13.56], [0.13, 2.89, 14.66], [3.01, 1.38, 15.61], [-0.03, 0.27, 16.51], [0.5, 3.06, 17.91], [3.35, 1.97, 18.87], [7.92, 4.56, 7.29], [-2.65, 7.62, 8.18], [-0.0, 6.1, 9.3], [7.92, 4.58, 10.32], [-2.65, 7.62, 11.43], [0.0, 6.1, 12.48], [-2.64, 4.58, 13.56], [-2.67, 7.59, 14.67], [-0.23, 5.96, 15.7], [-2.03, 4.73, 18.7], [-2.87, 8.31, 18.14], [0.3, 6.06, 18.82], [-0.01, 9.14, 7.29], [5.28, 3.04, 8.18], [7.92, 1.52, 9.3], [-0.0, 9.15, 10.32], [5.28, 3.05, 11.43], [7.93, 1.53, 12.48], [5.28, 0.0, 13.56], [5.33, 3.15, 14.51], [7.86, 1.64, 15.64], [5.62, 0.28, 18.71], [5.86, 3.23, 17.79], [8.37, 1.55, 18.94], [2.64, 4.56, 7.29], [2.64, 7.62, 8.18], [5.28, 6.1, 9.3], [2.64, 4.58, 10.32], [2.64, 7.62, 11.43], [5.28, 6.1, 12.48], [2.64, 4.58, 13.56], [2.6, 7.63, 14.59], [5.19, 6.15, 15.63], [3.15, 4.65, 18.9], [2.95, 7.67, 17.85], [5.46, 6.2, 18.85], [5.78, 0.02, 33.25], [3.03, 7.71, 33.25], [0.5, 6.25, 33.26], [3.1, 4.66, 33.22], [2.22, 6.18, 32.1], [4.86, 4.66, 32.1], [7.51, 0.08, 32.1], [1.34, 7.71, 30.92], [3.94, 3.21, 30.89], [1.42, 4.66, 30.89], [3.95, 6.12, 30.89], [3.1, 4.66, 29.63], [2.26, 6.12, 28.38], [4.79, 4.67, 28.38], [2.27, 3.21, 28.38], [4.86, 7.72, 28.32], [3.99, 3.14, 27.17], [1.34, 4.66, 27.17], [3.99, 6.19, 27.17], [3.1, 4.66, 26.02], [5.71, 0.16, 25.95], [3.18, 7.71, 25.95], [0.42, 6.12, 25.95], [4.86, 7.71, 24.68], [4.04, 3.07, 23.44], [1.25, 4.66, 23.42], [4.01, 6.26, 23.41], [1.35, 7.71, 23.36], [5.75, 0.08, 22.23], [3.09, 7.7, 22.16], [0.45, 6.19, 22.22], [4.88, 7.71, 21.07], [2.12, 6.27, 20.96], [-0.38, 7.73, 21.04], [7.42, -0.01, 20.96], [1.2, 7.75, 19.68], [0.5, 3.08, 33.25], [3.03, 1.61, 33.25], [0.5, 0.15, 33.26], [-2.18, 7.71, 33.22], [2.22, 0.08, 32.1], [-0.42, 7.71, 32.1], [2.22, 3.13, 32.1], [1.34, 1.61, 30.92], [-1.34, 6.26, 30.89], [-3.86, 7.71, 30.89], [3.95, 0.02, 30.89], [-2.18, 7.71, 29.63], [2.26, 0.02, 28.38], [-0.5, 7.72, 28.38], [-3.02, 6.26, 28.38], [4.86, 1.62, 28.32], [-1.3, 6.19, 27.17], [-3.94, 7.72, 27.17], [3.99, 0.09, 27.17], [-2.18, 7.71, 26.02], [0.43, 3.21, 25.95], [3.18, 1.61, 25.95], [0.42, 0.02, 25.95], [4.87, 1.62, 24.7], [-1.27, 6.11, 23.42], [-4.04, 7.7, 23.42], [4.03, 0.16, 23.45], [1.33, 1.62, 23.39], [0.45, 3.12, 22.19], [3.11, 1.63, 22.26], [0.46, 0.09, 22.2], [4.87, 1.6, 21.13], [2.23, 0.16, 21.08], [-0.25, 1.58, 20.92], [2.2, 3.07, 21.05], [1.48, 1.53, 19.71], [5.78, 6.13, 33.25], [-2.25, 4.66, 33.25], [5.78, 3.2, 33.26], [8.38, 1.61, 33.22], [7.51, 3.13, 32.1], [-0.42, 1.61, 32.1], [-3.06, 6.19, 32.1], [6.62, 4.66, 30.92], [9.23, 0.16, 30.89], [6.7, 1.61, 30.89], [-1.34, 3.07, 30.89], [8.39, 1.61, 29.63], [7.55, 3.07, 28.38], [-0.5, 1.62, 28.38], [7.55, 0.16, 28.38], [-0.42, 4.67, 28.32], [9.27, 0.09, 27.17], [6.63, 1.61, 27.17], [-1.3, 3.14, 27.17], [8.39, 1.61, 26.02], [5.71, 6.26, 25.95], [-2.1, 4.66, 25.95], [5.7, 3.07, 25.95], [-0.42, 4.66, 24.69], [9.3, 0.0, 23.4], [6.55, 1.61, 23.43], [-1.26, 3.2, 23.42], [6.62, 4.67, 23.37], [5.72, 6.18, 22.21], [-2.19, 4.66, 22.21], [5.77, 3.13, 22.2], [-0.43, 4.66, 21.12], [7.48, 3.23, 20.97], [4.96, 4.64, 21.0], [-3.14, 6.12, 21.0], [6.66, 4.68, 19.69]], "largest_force_eV_per_A": 0.068}, "notes_on_the_results": {"warnings": ["The joined cell has rearranged, moving an atom of Zn in LaZn by 2.2 Å, and another search could end elsewhere."]}, "run_times": ["structure search with the learned potential PET-MAD and D3 (156 atoms): 252 s on 16 vCPUs (AMD EPYC).", "r²SCAN+rVV10 relaxation of a slab in our DFT code, 7 runs (48 to 156 atoms): 54 to 2,416 s each on 16 vCPUs (AMD EPYC, Intel Xeon).", "r²SCAN+rVV10 single point of a slab in our DFT code, 3 runs (156 atoms): 271 to 453 s each on 60 vCPUs (Intel Xeon).", "r²SCAN+rVV10 single point of a slab in our DFT code, 4 runs (48 to 108 atoms): 38 to 345 s each on 16 vCPUs (AMD EPYC, Intel Xeon)."]}